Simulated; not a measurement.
{"material": "amorphous SiO₂/largely crystalline HfO₂ with an oxide layer of 50% Ce and 50% Mg", "family": "dipole layers between amorphous silica and largely crystalline hafnia", "design": {"dopant": "Ce", "codopant": "Mg", "share": 50}, "added_cations_1e14_per_cm2": {"Ce": 3.63, "Mg": 3.63}, "method": "Learned potentials made this structure. NEP89 quenched the two films, and PET-MAD relaxed them, and then, with every mass set to 25 u, melted the middle of the stack at 5000 K, held it at 3200 K for 4.5 ps, cooled it to 1400 K in 9 ps and then to 100 K, and relaxed it. r²SCAN at 500 eV (PAW, Γ point, dipole correction) then relaxed it for up to 12 steps, towards 0.12 eV/Å. Atoms tagged 0 stayed where the potentials put them, and those tagged 2 moved as one body. The undoped stacks' and crystalline oxides' values were calculated beforehand in the DFT code, with the same PAW files. A threshold shift is the vacuum step of a blank, which is the same stack with a layer of HfO₂, less this stack's.", "check_against_measurements": "This method missed its check: for six elements, differences between mean shifts were 0.32 V off, where 0.25 was allowed and predicting no change gives 0.44. That supports a large change's direction, and not its size. The other quantities are unchecked. No measured shift was compared for Ce.", "limits": "There is no silicon channel, gate metal or fixed charge, and the layer was put at the interface by hand. The potentials have no explicit long-range electrostatics. PET-MAD's energies favour large dipoles more than r²SCAN's do, so it probably exaggerates differences between layers. The slab's free faces can set its gap. The melt's height is fixed by an assumed volume for each oxide, which the added thickness mostly repeats.", "note": "This is one small glass. Its step scatters from glass to glass by 0.6 to 1.2 V, depending on the layer, so only the mean of many is a prediction. A state's shares are as the DFT code divides it among the atoms, and another division would give other shares.", "zero_of_the_shifts": "The blank only adds HfO₂ to HfO₂, which should shift nothing, yet its vacuum step lies 0.26 ± 0.05 V from that of the stack with no layer, for an unknown cause. So the zero of these shifts is unsure by about that much, and those from the blank were mostly more negative than the measured ones.", "threshold_shift_of_all_cells_V": {"mean": -0.422, "standard_error": 0.064, "cells": 125, "mean_from_the_stack_with_no_layer": -0.147}, "r2SCAN": {"vacuum_step_hafnia_less_silica_eV": 0.15, "slab_gap_eV": 1.389, "highest_filled_state_shares": {"O": 0.88, "Si": 0.01, "Hf": 0.02, "Mg": 0.0, "Ce": 0.09}, "lowest_empty_state_shares": {"O": 0.04, "Si": 0.0, "Hf": 0.0, "Mg": 0.0, "Ce": 0.96}, "threshold_shift_V": -1.743, "largest_force_left_eV_per_angstrom": 0.086, "dopants": {"Ce": {"effective_coordination_number": 4.39, "oxygen_bond_angstrom": 2.172, "share_of_its_oxygens_on_Si": 0.47, "share_of_its_oxygens_on_Hf": 0.47}, "Mg": {"effective_coordination_number": 3.8, "oxygen_bond_angstrom": 2.001, "share_of_its_oxygens_on_Si": 0.75, "share_of_its_oxygens_on_Hf": 0.31}}, "Si_O_Si_bridges": 39, "oxygens_on_one_Si": 18, "O_O_bonds": 0}, "structure_from_the_learned_potentials": {"cell_angstrom": [10.5, 10.5, 28.0], "elements": "O O O Si O O Si O O Si Si Si O O Si Si O Si O Si O Si Si Si O O Si O Si O O O Si Si O O Si O O Si O O Si O O O O O O O O O O Si O Si Si O O Si O O O O O O O O Si O O O O O O O Hf Hf Hf Hf Hf Hf O Hf O Hf O O O O Hf O Hf O O O Hf O O Hf O O O O O O Hf Hf O O O O Hf Hf O O O O O O O O O O Hf O O O O O Hf Hf Hf Hf O Hf O Hf O O O O O Hf Mg O O O O O Mg Ce Mg O Ce O O Mg Ce Ce O O O O", "tags": "10010000100000111011110111110010001010000100001011110011000110000111010121122221211111121222112222112211111121212121211121222121221122221212122111111111111111111111", "positions_angstrom": [[2.402, 8.472, 10.542], [1.394, 6.51, 7.276], [8.62, 4.161, 5.018], [1.33, 7.325, 10.912], [8.257, 10.079, 8.558], [5.277, 7.773, 5.49], [3.845, 8.242, 6.058], [9.301, 0.424, 6.456], [4.946, 8.43, 9.968], [4.896, 7.31, 8.768], [1.675, 0.043, 8.644], [8.517, 4.153, 8.146], [9.757, 8.275, 7.19], [2.667, 0.768, 7.607], [8.108, 9.774, 10.154], [7.301, 1.968, 10.816], [9.267, 3.976, 16.827], [6.628, 7.547, 6.344], [4.718, 5.897, 9.475], [3.892, 8.686, 11.154], [4.069, 1.954, 9.802], [7.118, 2.514, 13.75], [4.367, 3.67, 6.061], [7.257, 6.576, 13.363], [9.465, 10.1, 11.016], [9.698, 4.973, 12.191], [9.382, 4.581, 13.726], [0.136, 7.749, 11.862], [2.022, 5.938, 5.893], [6.277, 7.185, 7.911], [6.923, 5.79, 11.93], [3.202, 4.806, 5.926], [3.911, 0.792, 6.596], [8.727, 9.536, 7.107], [6.417, 2.764, 9.553], [3.847, 7.892, 7.662], [2.403, 1.455, 13.812], [3.892, 2.138, 5.638], [4.679, 3.568, 7.65], [0.535, 7.675, 7.996], [0.061, 2.708, 6.187], [2.81, 1.893, 12.242], [7.195, 4.681, 5.688], [7.486, 8.92, 6.276], [1.434, 8.998, 8.24], [0.747, 5.16, 5.176], [6.112, 3.456, 14.557], [3.81, 9.864, 5.815], [0.418, 7.016, 9.513], [6.981, 0.369, 10.632], [8.234, 5.609, 14.266], [6.611, 2.567, 12.163], [7.202, 4.192, 7.226], [10.064, 4.243, 5.838], [9.916, 4.783, 19.355], [2.876, 6.551, 13.12], [5.148, 2.332, 8.579], [7.341, 6.294, 5.627], [0.371, 0.977, 8.442], [3.327, 1.094, 10.956], [1.923, 0.535, 10.198], [2.702, 7.331, 5.304], [9.688, 4.899, 7.289], [8.979, 2.593, 8.263], [5.714, 4.137, 5.21], [2.173, 6.163, 11.653], [3.688, 5.311, 13.716], [8.113, 4.929, 9.488], [9.943, 1.676, 7.311], [9.891, 9.52, 14.598], [5.21, 1.019, 7.592], [7.837, 8.196, 10.21], [9.815, 1.085, 22.982], [2.529, 10.304, 13.911], [8.961, 1.348, 16.354], [1.066, 3.478, 20.966], [2.818, 4.895, 21.447], [1.066, 2.233, 22.554], [8.071, 7.477, 22.557], [8.23, 10.208, 15.42], [6.318, 4.896, 21.446], [8.068, 4.866, 18.056], [7.145, 0.945, 14.192], [8.53, 1.122, 18.348], [9.736, 10.197, 19.37], [3.279, 1.823, 16.931], [1.052, 5.882, 17.381], [8.077, 8.727, 20.974], [7.26, 2.64, 18.464], [1.067, 6.006, 21.167], [9.818, 10.142, 21.46], [1.069, 8.727, 20.974], [1.085, 3.819, 18.631], [3.393, 7.556, 18.435], [9.821, 8.774, 22.936], [2.817, 8.776, 22.93], [8.067, 2.23, 22.552], [2.815, 3.528, 22.922], [3.638, 8.163, 15.268], [5.248, 5.16, 15.127], [9.816, 3.526, 22.927], [4.566, 0.757, 21.163], [8.159, 9.755, 17.417], [8.106, 7.852, 12.892], [6.55, 9.138, 15.486], [0.934, 8.942, 17.597], [4.514, 9.439, 18.491], [4.648, 5.887, 18.13], [4.569, 6.01, 21.159], [4.777, 1.096, 18.23], [6.314, 3.527, 22.918], [2.702, 5.029, 19.31], [2.815, 10.144, 21.456], [10.473, 2.679, 15.749], [2.822, 6.333, 22.975], [10.271, 2.067, 18.562], [8.069, 0.754, 21.168], [6.145, 4.836, 19.334], [1.647, 3.437, 16.641], [2.774, 10.015, 19.384], [2.816, 1.087, 22.978], [1.332, 0.838, 16.616], [1.065, 0.755, 21.169], [4.564, 3.484, 20.963], [6.316, 10.145, 21.455], [6.394, 10.055, 19.373], [6.318, 6.334, 22.974], [8.693, 3.065, 13.916], [8.073, 3.478, 20.966], [8.069, 6.007, 21.163], [7.669, 8.419, 18.828], [5.362, 2.769, 19.084], [4.565, 2.233, 22.548], [4.57, 7.48, 22.553], [9.818, 6.332, 22.979], [9.818, 4.893, 21.451], [2.288, 2.081, 18.772], [1.069, 7.478, 22.558], [3.721, 10.16, 16.671], [6.32, 8.776, 22.927], [6.352, 5.402, 16.871], [4.568, 8.732, 20.971], [6.314, 1.087, 22.976], [1.082, 0.377, 18.605], [6.161, 4.929, 10.286], [3.913, 7.848, 12.559], [0.882, 1.889, 14.067], [5.848, 7.728, 18.358], [8.83, 2.32, 10.823], [3.753, 5.652, 16.367], [10.344, 1.266, 10.586], [8.868, 6.484, 10.952], [9.613, 9.06, 12.746], [4.394, 3.542, 17.626], [1.602, 9.087, 15.55], [1.742, 6.987, 14.21], [8.584, 6.796, 18.27], [1.841, 5.344, 15.586], [4.821, 9.488, 14.534], [1.31, 7.14, 18.87], [3.49, 1.987, 14.893], [4.112, 10.275, 11.496], [0.204, 4.468, 14.636], [5.943, 6.806, 14.232]]}, "structure_after_r2SCAN": {"cell_angstrom": [10.5, 10.5, 28.0], "elements": "O O O Si O O Si O O Si Si Si O O Si Si O Si O Si O Si Si Si O O Si O Si O O O Si Si O O Si O O Si O O Si O O O O O O O O O O Si O Si Si O O Si O O O O O O O O Si O O O O O O O Hf Hf Hf Hf Hf Hf O Hf O Hf O O O O Hf O Hf O O O Hf O O Hf O O O O O O Hf Hf O O O O Hf Hf O O O O O O O O O O Hf O O O O O Hf Hf Hf Hf O Hf O Hf O O O O O Hf Mg O O O O O Mg Ce Mg O Ce O O Mg Ce Ce O O O O", "tags": "10010000100000111011110111110010001010000100001011110011000110000111010121122221211111121222112222112211111121212121211121222121221122221212122111111111111111111111", "positions_angstrom": [[2.328, 8.509, 10.557], [1.394, 6.51, 7.276], [8.62, 4.161, 5.018], [1.264, 7.344, 10.908], [8.257, 10.079, 8.558], [5.277, 7.773, 5.49], [3.845, 8.242, 6.058], [9.301, 0.424, 6.456], [4.887, 8.443, 9.955], [4.896, 7.31, 8.768], [1.675, 0.043, 8.644], [8.517, 4.153, 8.146], [9.757, 8.275, 7.19], [2.667, 0.768, 7.607], [8.076, 9.793, 10.15], [7.295, 1.991, 10.788], [9.154, 4.074, 16.71], [6.628, 7.547, 6.344], [4.722, 5.896, 9.467], [3.833, 8.703, 11.137], [4.071, 1.969, 9.798], [7.052, 2.585, 13.672], [4.367, 3.67, 6.061], [7.171, 6.658, 13.328], [9.441, 10.099, 10.998], [9.66, 4.984, 12.084], [9.332, 4.646, 13.631], [0.054, 7.756, 11.841], [2.022, 5.938, 5.893], [6.277, 7.185, 7.911], [6.865, 5.856, 11.898], [3.202, 4.806, 5.926], [3.911, 0.792, 6.596], [8.727, 9.536, 7.107], [6.431, 2.759, 9.509], [3.847, 7.892, 7.662], [2.269, 1.514, 13.733], [3.892, 2.138, 5.638], [4.679, 3.568, 7.65], [0.535, 7.675, 7.996], [0.061, 2.708, 6.187], [2.747, 1.952, 12.183], [7.195, 4.681, 5.688], [7.486, 8.92, 6.276], [1.434, 8.998, 8.24], [0.747, 5.16, 5.176], [6.036, 3.486, 14.506], [3.81, 9.864, 5.815], [0.379, 7.021, 9.5], [6.954, 0.392, 10.63], [8.238, 5.73, 14.158], [6.562, 2.67, 12.077], [7.202, 4.192, 7.226], [10.064, 4.243, 5.838], [9.798, 4.912, 19.233], [2.811, 6.577, 13.085], [5.148, 2.332, 8.579], [7.341, 6.294, 5.627], [0.371, 0.977, 8.442], [3.31, 1.12, 10.943], [1.921, 0.547, 10.186], [2.702, 7.331, 5.304], [9.688, 4.899, 7.289], [8.979, 2.593, 8.263], [5.714, 4.137, 5.21], [2.112, 6.177, 11.617], [3.605, 5.327, 13.671], [8.097, 4.931, 9.478], [9.943, 1.676, 7.311], [9.826, 9.568, 14.57], [5.21, 1.019, 7.592], [7.745, 8.229, 10.185], [9.686, 1.21, 22.86], [2.393, 10.366, 13.809], [8.809, 1.437, 16.223], [0.936, 3.603, 20.844], [2.689, 5.02, 21.326], [0.936, 2.357, 22.432], [7.942, 7.602, 22.435], [8.133, 10.268, 15.321], [6.188, 5.021, 21.325], [7.967, 4.967, 17.951], [7.094, 1.002, 14.047], [8.391, 1.232, 18.219], [9.599, 10.313, 19.246], [3.16, 1.912, 16.836], [0.917, 5.993, 17.272], [7.948, 8.851, 20.853], [7.126, 2.748, 18.334], [0.938, 6.13, 21.045], [9.689, 10.266, 21.338], [0.94, 8.852, 20.852], [0.963, 3.923, 18.525], [3.25, 7.688, 18.334], [9.692, 8.898, 22.815], [2.688, 8.9, 22.808], [7.938, 2.355, 22.43], [2.686, 3.653, 22.8], [3.511, 8.258, 15.172], [5.138, 5.176, 15.108], [9.687, 3.651, 22.806], [4.437, 0.882, 21.041], [8.031, 9.856, 17.305], [7.948, 7.988, 12.868], [6.432, 9.238, 15.385], [0.811, 9.056, 17.519], [4.388, 9.558, 18.41], [4.528, 6.042, 18.054], [4.44, 6.134, 21.037], [4.659, 1.192, 18.124], [6.185, 3.651, 22.796], [2.589, 5.145, 19.183], [2.686, 10.268, 21.334], [10.364, 2.744, 15.676], [2.693, 6.457, 22.854], [10.143, 2.182, 18.395], [7.94, 0.878, 21.046], [6.012, 4.946, 19.219], [1.544, 3.526, 16.545], [2.645, 10.141, 19.263], [2.687, 1.212, 22.856], [1.202, 0.936, 16.513], [0.935, 0.88, 21.047], [4.435, 3.608, 20.842], [6.187, 10.269, 21.334], [6.284, 10.179, 19.252], [6.189, 6.458, 22.853], [8.608, 3.155, 13.838], [7.943, 3.603, 20.844], [7.94, 6.131, 21.042], [7.548, 8.533, 18.728], [5.227, 2.892, 18.952], [4.436, 2.358, 22.426], [4.441, 7.604, 22.432], [9.688, 6.456, 22.858], [9.689, 5.018, 21.33], [2.171, 2.194, 18.668], [0.939, 7.603, 22.436], [3.586, 10.254, 16.552], [6.19, 8.9, 22.806], [6.252, 5.511, 16.786], [4.439, 8.856, 20.85], [6.185, 1.211, 22.854], [0.949, 0.486, 18.508], [6.128, 4.902, 10.32], [3.86, 7.856, 12.526], [0.744, 1.947, 13.944], [5.721, 7.853, 18.262], [8.827, 2.314, 10.816], [3.638, 5.783, 16.303], [10.359, 1.269, 10.66], [8.796, 6.528, 10.923], [9.548, 9.076, 12.735], [4.304, 3.62, 17.446], [1.505, 9.142, 15.479], [1.657, 7.035, 14.139], [8.454, 6.916, 18.153], [1.736, 5.411, 15.519], [4.708, 9.596, 14.443], [1.161, 7.249, 18.775], [3.361, 2.056, 14.795], [4.078, 10.291, 11.488], [0.143, 4.522, 14.545], [5.856, 6.807, 14.208]]}, "run_times": ["melt and quench of 2 cells with the learned potential PET-MAD, 64 runs (164 atoms): 2,116 to 5,305 s each on 4 vCPUs (AMD EPYC, Intel Xeon).", "r²SCAN relaxation, 128 runs (164 atoms): 418 to 20,547 s each on 16 vCPUs (AMD EPYC, Intel Xeon).", "HSE06 single point, 4 runs (164 atoms): 503 to 865 s each on 16 vCPUs (AMD EPYC, Intel Xeon)."]}